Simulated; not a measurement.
{"title": "HBr splitting its H–Br bond, from starts over GeBr₃ and O, on bare rutile GeO₂(110) (after 3 HBr)", "sort": "a cation's further halogenation", "process": "chemical etching, by neutral molecules or atoms in a vacuum, with no ions, light or solvent", "equation": "*GeBr₃ + HBr(g) → *GeBr₃–Br + H (on 1 O)", "notation": "A star marks an atom that is bound to the rest of the solid, a dot a dangling bond, and (g) one molecule or atom in the gas. A cation is written with every halogen that touches it, shared ones included, and without its other anions, so that isn't its valence.", "surface": "bare rutile GeO₂(110). The surface had already been through *Ge + *O + HBr(g) → *Ge–Br + *O–H. Then came *GeBr + *O + HBr(g) → *GeBr–Br + *O–H. Then came *GeBr₂ + *O + HBr(g) → *GeBr₂–Br + *O–H. Each earlier step gave the lowest such product that a search found, whatever its barrier. A freer search of one of those steps ended with another bond broken, and the search for this step didn't start from that form, whatever its energy.", "molecules": ["HBr, hydrogen bromide"], "series": [{"series": "A molecule parts over two of the surface's atoms (the etchant: HBr; the proton's relay: none; the earlier steps: 3 × HBr on one cation; the atoms to which its halves are drawn: a cation and O)", "what_changes": "the surface and its site", "here": "bare rutile GeO₂(110); Ge and O"}, {"series": "A molecule parts over two of the surface's atoms (the etchant: HBr; the proton's relay: none; the surface: bare rutile GeO₂(110); the atoms to which its halves are drawn: Ge and O; the earlier steps' gas: HBr)", "what_changes": "the number of earlier steps on that atom", "here": "3"}, {"series": "A molecule parts over two of the surface's atoms (the etchant: HX; the proton's relay: none; the surface: bare rutile GeO₂(110); the earlier steps: 3 × HX on one Ge; the atoms to which its halves are drawn: Ge and O)", "what_changes": "the halogen X", "here": "Br"}], "method": {"slab": "The slab was cut from the bulk crystal, with 4 trilayers, of which the lowest 2 are held. Its back is bare and relaxed. For this record DFT relaxed all but the 72 held atoms of the slab's 150 (Ge₄₈H₃O₉₆Br₃), in a periodic cell of 10.62 by 10.62 Å at 72° (1.07 nm²) that is 27.5 Å high. The cell's sides and the held atoms' places were set beforehand, with our DFT code, another plane-wave PAW code.", "dft": "Plane-wave PAW DFT in VASP 6.6.1, with a cutoff of 500 eV, the Γ point alone, Gaussian smearing of 0.01 eV and a dipole correction. Each gas is one molecule in a box, at the same cutoff. The PAW datasets are VASP's Br_GW, Ge_d, H_GW and O_GW_new, whose projectors are applied in real space on slabs. Structures were converged on r²SCAN+rVV10's own forces, to 0.03 eV/Å unless a doubt says otherwise, by our optimiser, in which a learned potential only chooses the next point. Each energy is then a single point from a fresh start, with its total moment held at a whole number. Where a closed shell on a slab had orbitals that polarise easily, or a narrow gap, a start with opposed moments was tried too, and a triplet if that won, if the gap was narrow or, in r²SCAN+rVV10, if one atom had filled and empty levels close together. A molecule with a small gap was tried at other total moments. Other methods began from r²SCAN+rVV10's moments, and on a slab kept an open shell's total. The lowest state is given, and that search can miss a lower one. The values in HSE06-D3(BJ), rev-vdW-DF2 and RPBE are such single points on r²SCAN+rVV10's structures, and not those methods' own minima or saddles. RPBE has no dispersion term, so can put a state that dispersion binds, as it does a large adsorbed molecule, far too high. Short launches in RPBE start each run, seed its spins, and print the charges of r²SCAN+rVV10's orbitals, which they then hold still. Their energies and forces, of which VASP can warn, aren't used. HSE06's exact exchange is on VASP's coarser grid (PRECFOCK = Fast), which by an estimate puts about 1% of such cases off by 0.02 to 0.05 eV, or over 10% of a small value.", "search": "Paths were searched with the potential PET-MAD (PET-MAD-S 1.6, learned from r²SCAN without spin), with D3(BJ) added. From 3 choices of reacting atoms it relaxed 240 poses with the bonds half made, tried to climb from 23 of them to saddles, and drove the bonds from 78 other starts, and found 0 paths. The choices were of these sorts: over two bonded atoms; over two atoms that aren't bonded. A path, or another reaction altogether, may exist. Beside those counts, a second search from 33 new starts, with another learned potential, offered DFT no further path.", "zero_point_terms": "They are harmonic, from the vibrations of 11 atoms at and around the reacting bonds, with all the others held. DFT's are from central differences of 0.03 Å, which soften the turning of an X–H, so that a free H₂'s or HF's reads up to about 200i cm⁻¹. "}, "known_errors": ["This sort of step hasn't been checked against measurements. Where 17 saddles from the same search were set against experiments, mostly for small molecules on silicon and metals, r²SCAN+rVV10's energy from the gas was off by 0.38 eV on average (70% of their mean size), and too low in 16. These checks, and any counts of repeated searches, are from calculations in our DFT code, another code. The quickest 26 of 28 steps that were searched afresh in both codes had the same sort of outcome, though in one a search found only a part of the path. Their r²SCAN+rVV10 barriers and other energies differed by a mean 0.018 eV (under 2%), and by at most 0.05 eV but for two reaction energies (0.13 and 0.28 eV), whose searches probably found different products. The other 2 weren't compared.", "In a random 44 steps with a whole barrier, a harder search from another seed moved that by a mean 0.04 eV (3%), and lowered no highest saddle by over 0.05 eV, but in two it found only a barrier 0.3 or 0.5 eV (5 or 48%) higher. Of eight with a partial or stray path, it lowered one by 1.05 eV (75% of those barriers' mean). Of 11 with no barrier, it gave a saddle in one. ", "Energies are electronic ones, extrapolated to no smearing, with no zero-point, thermal or entropy terms and no spin–orbit coupling. They hold for this slab and coverage, and the slab's size wasn't varied for this case.", "A surface that earlier steps prepared may not be in its lowest form. "], "doubts": ["Binding on this face changes with the number of layers. On the bare slab, split water is bound about 0.1 eV (7%) more weakly than with five or six.", "Some of these results are doubtful; see the notes after them."], "reacting_bonds": {"mechanism_searched": "The molecule's Br goes to Ge. Its H is drawn towards O, but may end elsewhere.", "where_the_product's_search_began": "over two atoms that aren't bonded", "bonds_to_form": ["Ge115–Br151"], "bonds_to_break": ["Br151–H152"], "pairs_that_the_search_drew_together": ["O141–H152"]}, "outcome": "No path for this step was found, so the barrier is unknown. The search ended thus: “The search with the potential found no path.” The product is the lowest that a separate search with the potential found, relaxed by DFT.", "values": [{"quantity": "barrier", "definition": "No path was found.", "eV": null}, {"quantity": "reaction energy, with further reactions", "definition": "The energy of the surface after the step less that of the reactants apart. It's negative where the step releases energy. It isn't that of the equation as written, since other bonds have changed too (in the surface after the step, Ge115–O132 and Ge115–Br147 parted).", "eV": {"r²SCAN+rVV10": -1.84, "HSE06-D3(BJ)": -1.93, "rev-vdW-DF2": -1.67, "RPBE": -1.49}, "agreement": "The slab's 3 methods with dispersion agree on the sign, and span 0.26 eV, or 14% of r²SCAN+rVV10's value. RPBE, without dispersion, has the same sign as r²SCAN+rVV10.", "zero_point_term_to_add_eV": {"r²SCAN+rVV10": 0.16}}], "states": {"about": "All of these are r²SCAN+rVV10's, unless a key names another method. An atom's number is its place in the cell, and a bonded neighbour is any atom within about 1.3 times the sum of the covalent radii, which at a saddle can be a mere contact. Energies count from the surface before the step, with any arriving gas far away. Stiff vibrations are the harmonic ones above 1300 cm⁻¹, of the atoms around the reacting bonds alone. A slab's gap and edges are those of the whole thin slab at its k-points, surface states and underside included, so they aren't the material's own. Where a molecule has no bound empty level, its LUMO is a state of its box. The dipole is the whole cell's, and is positive where its positive end is on top. Bader's charges are from VASP's smooth valence density, in basins that critic2 found, and in tests lay up to 0.23 e from those of our DFT code (about 6% of Si's, and 10% of H's). ", "in_order": [{"state": "the surface before the step", "is": "a minimum", "bonded_neighbours_Å": {"Ge115": "O142 1.93, O132 1.96, Br149 2.30, Br145 2.31, Br147 2.52", "O141": "Ge122 1.80, Ge123 1.82"}, "bader_charges_e": {"Ge115": 1.86, "O141": -1.24}, "gap_eV": {"r²SCAN+rVV10": 2.16, "HSE06-D3(BJ)": 3.09}, "band_edges_from_the_vacuum_eV": {"r²SCAN+rVV10": {"highest_filled": -7.59, "lowest_empty": -5.43}, "HSE06-D3(BJ)": {"highest_filled": -8.18, "lowest_empty": -5.1}}, "dipole_e_Å": 0.31}, {"state": "the arriving gas", "is": "a molecule of HBr", "lengths_Å": {"Br151–H152": 1.42}, "stiff_vibrations_per_cm": [2650], "bonded_neighbours_Å": {"Br151": "H152 1.42", "H152": "Br151 1.42"}, "bader_charges_e": {"Br151": -0.13, "H152": 0.13}, "homo_lumo_gap_eV": {"r²SCAN+rVV10": 6.77, "HSE06-D3(BJ)": 7.31}}, {"state": "the surface after the step", "is": "a minimum", "energy_eV": -1.84, "lengths_Å": {"Ge115–Br151": 2.27, "Br151–H152": 2.88, "O141–H152": 0.99}, "stiff_vibrations_per_cm": [3285], "bonded_neighbours_Å": {"Ge115": "O142 1.80, Br145 2.26, Br151 2.27, Br149 2.28", "O141": "H152 0.99, Ge122 1.92, Ge123 1.93", "Br151": "Ge115 2.27", "H152": "O141 0.99"}, "bader_charges_e": {"Ge115": 1.75, "O141": -1.29, "Br151": -0.37, "H152": 0.65, "sum over the atoms from the gas": 0.28}, "gap_eV": {"r²SCAN+rVV10": 1.99, "HSE06-D3(BJ)": 2.93}, "band_edges_from_the_vacuum_eV": {"r²SCAN+rVV10": {"highest_filled": -7.0, "lowest_empty": -5.01}, "HSE06-D3(BJ)": {"highest_filled": -7.6, "lowest_empty": -4.67}}, "dipole_e_Å": 0.56, "other_bonds_since_the_reactants": "Ge115–O132 and Ge115–Br147 parted"}]}, "structures": {"about": "Positions in Å of the reacting groups and the atoms that hold them, with the vacuum along +z. The minima and saddles are r²SCAN+rVV10's. The slab is periodic in its plane, so two bonded atoms may be printed a cell apart.", "the surface before the step": "Ge115 7.12 3.21 18.87; Ge122 3.50 2.48 16.89; Ge123 5.73 4.19 16.67; O132 6.88 2.65 17.01; O141 4.64 3.42 17.91; O142 6.98 4.90 17.95; Br145 9.32 3.08 19.56; Br147 6.58 0.78 19.25; Br149 6.00 3.96 20.74", "the surface after the step": "Ge115 7.17 5.41 19.74; Ge122 3.44 2.48 16.76; Ge123 5.84 4.15 16.69; O132 6.89 2.72 16.69; O141 4.62 3.38 17.97; O142 6.99 5.11 17.98; Br145 9.14 4.51 20.41; Br147 6.46 0.95 19.17; Br149 6.98 7.66 20.11; Br151 5.47 4.43 20.88; H152 5.09 2.75 18.57"}, "notes_on_the_results": {"doubts": ["By the surface after the step, Ge115–O132 and Ge115–Br147 parted too. The search didn't ask for that, and the energies include it."]}, "run_times": ["search for the lowest product with the learned potential PET-MAD and D3(BJ), 5 runs (146 to 152 atoms): 521 to 710 s each on 16 vCPUs (AMD EPYC).", "r²SCAN+rVV10 relaxation in VASP, with the learned potential PET-MAD choosing the steps, 10 runs (144 to 152 atoms): 622 to 1,325 s each on 32 vCPUs (AMD EPYC, Intel Xeon).", "r²SCAN+rVV10 single point in VASP, after a rough start in RPBE, 10 runs (144 to 152 atoms): 521 to 1,783 s each on 32 vCPUs (AMD EPYC, Intel Xeon).", "r²SCAN+rVV10 relaxation of a molecule in VASP, with the learned potential PET-MAD choosing the steps (2 atoms): 61 s on 8 vCPUs (AMD EPYC).", "r²SCAN+rVV10 single point of a molecule in VASP, after a rough start in RPBE (2 atoms): 95 s on 8 vCPUs (AMD EPYC).", "relaxations with the learned potential PET-MAD and D3(BJ) (150 atoms): 223 s on 8 vCPUs (AMD EPYC).", "search for the step's paths with the learned potential PET-MAD and D3(BJ), 2 runs (152 atoms): 7,577 to 9,003 s each on 16 vCPUs (AMD EPYC, Intel Xeon).", "starts for a second search with the learned potential PET-MAD and D3(BJ), 2 runs (152 atoms): 367 to 518 s each on 8 vCPUs (AMD EPYC).", "searches for saddles and their ends with a learned potential, and not DFT, 2 runs (152 atoms): 52 to 75 s each on one shared H100.", "rev-vdW-DF2 single point of a molecule in VASP, after a rough start in RPBE (2 atoms): 32 s on 8 vCPUs (AMD EPYC).", "RPBE single point of a molecule in VASP, after a rough start in RPBE (2 atoms): 15 s on 8 vCPUs (AMD EPYC).", "HSE06-D3(BJ) single point of a molecule in VASP, after a rough start in RPBE (2 atoms): 23 s on 8 vCPUs (AMD EPYC).", "rev-vdW-DF2 single point in VASP, after a rough start in RPBE, 2 runs (150 to 152 atoms): 526 to 2,388 s each on 16 vCPUs (AMD EPYC).", "RPBE single point in VASP, after a rough start in RPBE, 2 runs (150 to 152 atoms): 646 to 1,239 s each on 16 vCPUs (AMD EPYC, Intel Xeon).", "HSE06-D3(BJ) single point in VASP, after a rough start in RPBE, 2 runs (150 to 152 atoms): 2,165 to 2,992 s each on 32 vCPUs (AMD EPYC).", "r²SCAN+rVV10 force constants by finite differences in VASP, 2 runs (150 to 152 atoms): 12,530 to 13,221 s each on 32 vCPUs (AMD EPYC).", "r²SCAN+rVV10 force constants by finite differences in VASP (2 atoms): 238 s on 8 vCPUs (AMD EPYC)."]}